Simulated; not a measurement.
{"formula": "LaV(PO4)2", "space_group": "C2/m", "property": "electric field gradients and quadrupole couplings", "method": {"name": "r²SCAN+U (U = 1 eV on V)", "program": "dft", "known_error": "In our tests on 74 crystals, none a known magnet or with a U, 83 quadrupole couplings lay typically 10% from the measured ones, but small ones can be far off, and in four salts with nearly degenerate d orbitals Fe's Mössbauer splittings were mostly 1.6 to 3 times too large."}, "notes": ["The gradients are for atoms at rest. Vzz is the tensor's principal value of largest size. A coupling is the size of eQVzz/h, for the isotope's tabulated quadrupole moment Q (Stone, IAEA, INDC(NDS)-0833, 2021). A site's number counts its element's sites in the structure's order.", "The gradients are those of the magnetic state, whose order, uneven filling of the orbitals or slight distortion can give a site a gradient or an asymmetry that the structure's symmetry forbids. Where it makes a site's atoms differ, the largest is given. An NQR line leaves out the hyperfine field of that order, which would split it.", "The remaining notes are on the crystal's structure and ground state.", "In our tests on oxides, the gap in r²SCAN with a U missed measured ones by 0.5 eV on average, and was about as often too wide as too narrow.", "r²SCAN+U can choose the wrong magnetic order, or give one to a crystal that really has none.", "With a U, an order of the d orbitals can distort a crystal far more than it really does."], "caution": "The crystal's structure or ground state is in some doubt; see the notes after the results.", "structure": {"cell": {"a": 8.865, "b": 5.116, "c": 6.794, "beta": 90.98}, "sites": [["La", "2a", 0, 0, 0], ["V", "2c", 0, 0, 0.5], ["P", "4i", 0.3337, 0, 0.2365], ["O", "4i", 0.1713, 0, 0.3073], ["O", "4i", 0.3324, 0, 0.0118], ["O", "8j", 0.0816, 0.2548, 0.6919]], "relaxed_in": "r²SCAN+U (U = 1 eV on V)", "starting_structure": "a calculated one from the Alexandria database"}, "values": {"sites": {"La": {"Vzz_1e21_V_per_m2": -20.2, "asymmetry": 0.03, "isotope": "139La", "quadrupole_coupling_size_MHz": 100, "highest_NQR_line_MHz": 21.5}, "V": {"Vzz_1e21_V_per_m2": -8.46, "asymmetry": 0.49, "Vzz_axis": "at 65° to its shortest bond (to O)", "isotope": "51V", "quadrupole_coupling_size_MHz": 10.6, "highest_NQR_line_MHz": 2.22}, "P": {"Vzz_1e21_V_per_m2": -1.83, "asymmetry": 0.33}, "O1": {"Vzz_1e21_V_per_m2": 9.29, "asymmetry": 0.43, "isotope": "17O", "quadrupole_coupling_size_MHz": 5.75, "highest_NQR_line_MHz": 1.67}, "O2": {"Vzz_1e21_V_per_m2": 6.81, "asymmetry": 0.01, "isotope": "17O", "quadrupole_coupling_size_MHz": 4.22, "highest_NQR_line_MHz": 1.27}, "O3": {"Vzz_1e21_V_per_m2": 9.17, "asymmetry": 0.32, "isotope": "17O", "quadrupole_coupling_size_MHz": 5.67, "highest_NQR_line_MHz": 1.67}}}, "ground_state": {"method": "r²SCAN+U", "program": "dft", "energy_above_hull_meV_per_atom": 44, "magnetic_order": "antiferromagnetic"}, "notes_on_the_results": {"notes": ["By Löwdin's projections, V's d orbitals hold 3.15 electrons, and dxy + dx²−y² − (dxz + dyz)/2 − dz² is −0.53, with z along the axis of Vzz. These counts move charge from anions to cations, so they compare only between sites with like neighbours, and to about 0.03 electron. A positive imbalance makes Vzz more positive, but uneven p orbitals, which aren't counted, often outweigh it.", "The remaining notes are on the crystal's structure and ground state.", "The crystal's relaxation began in space group P-3m1 with 12 atoms in the primitive cell, and didn't keep that symmetry.", "The electrons with a U may settle in several states, and this is the lowest that a search found in this cell."]}, "run_times": {"this_property": ["r²SCAN+U single point with electric field gradients (24 atoms, 144 k-points, spin-polarised): 39 s on 16 vCPUs (Intel Xeon).", "r²SCAN+U single point (24 atoms, 144 k-points, spin-polarised): 16 s on 16 vCPUs (AMD EPYC).", "Together these used 15 vCPU-minutes."]}}